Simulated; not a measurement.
{"formula": "ZnGeN2", "space_group": "Pna2_1", "property": "point defect", "of": {"defect": "N on Zn's site"}, "method": {"name": "HSE06 supercell at one k-point, with the atoms held where r²SCAN left them after a search in PBEsol, and corrected for its size", "program": "VASP 6.6.1, with our DFT code for the band gap and the permittivities, and pydefect 0.10.1 for the correction", "known_error": "This sort of defect wasn't checked systematically, but donors' levels deeper than 0.1 eV were 0.3 eV from measured ones on average, and anion vacancies' 0.5 eV."}, "notes": ["Charges from +3 to −3 were calculated, in a supercell of 64 atoms whose images lie 9.9 Å apart. There, at one k-point, VASP relaxed 24 defect structures with PBEsol, and then, with r²SCAN, the best at each charge that the defect held. A relaxation stops, often at its first step in the second functional, once it is predicted to gain under 4 meV more in the first or 8 meV in the second, and that gain is counted. One that runs out of steps may have up to 50 meV left. The size correction (after Kumagai and Oba) uses a static permittivity of 9.6 to 10.5 by axis.", "VASP then ran HSE06 on six of the defect's structures and on the perfect cell, with the atoms held. Those are the states that were stable in r²SCAN or might become so, and the hybrid hasn't tested any other charge. The valence-band top is the perfect cell's highest level, moved by r²SCAN's step from its k-point to the true top, and the gap of 3.3 eV is HSE06's by our DFT code.", "Only the nearest neighbours are listed, so longer bonds may be left out.", "The remaining notes are on the crystal's structure and ground state.", "The gap in r²SCAN is typically 20 to 30% too narrow, by our tests."], "caution": "Some of these results are doubtful; see the notes after them.", "values": {"host_band_gap_eV": 3.25, "stable_charges": null, "transition_levels": [{"charges": "+3/+2", "above_valence_band_eV": 0.42, "below_conduction_band_eV": 2.84}, {"charges": "+2/+1", "above_valence_band_eV": 0.68, "below_conduction_band_eV": 2.57}, {"charges": "+1/0", "above_valence_band_eV": null, "below_conduction_band_eV": null}, {"charges": "0/-1", "above_valence_band_eV": null, "below_conduction_band_eV": null}, {"charges": "-1/-2", "above_valence_band_eV": null, "below_conduction_band_eV": null}]}, "structure": {"cell": {"a": 5.447, "b": 6.425, "c": 5.187}, "sites": [["Zn", "4a", 0.0837, 0.1245, 0], ["Ge", "4a", 0.0766, 0.6254, 0.0009], ["N", "4a", 0.0661, 0.61, 0.3596], ["N", "4a", 0.0979, 0.1403, 0.393]], "relaxed_in": "r²SCAN", "starting_structure": "a measured one from the Crystallography Open Database"}, "ground_state": {"method": "r²SCAN", "program": "our DFT code", "energy_above_hull_meV_per_atom": 0, "magnetic_order": "none"}, "notes_on_the_results": {"notes": ["The study in r²SCAN has these doubts. A separate search, for the crystal's doping limits, found this defect lower, with a formation energy at the valence-band top of 9.58 eV at a charge of −1. So which charges are stable isn't settled, nor is any level or energy that this undercuts. The hybrid ran only on its structures, so a level beside a charge of 0, −1 and −2 isn't settled here either.", "As the Fermi level rises through the gap, the defect's charge seems to go from +3 to +2, then +1, then 0, then −1, then −2. (+3/+2) lies 0.42 eV above the valence-band top and 2.84 eV below the conduction-band bottom. (+2/+1) lies 0.68 eV above the valence-band top and 2.57 eV below the conduction-band bottom. (+1/0) isn't settled, and came out 1.66 eV above the valence-band top and 1.59 eV below the conduction-band bottom. (0/−1) isn't settled, and came out 2.04 eV above the valence-band top and 1.21 eV below the conduction-band bottom. (−1/−2) isn't settled, and came out 2.76 eV above the valence-band top and 0.49 eV below the conduction-band bottom.", "Counting from the valence-band top, the study from r²SCAN's energies, in the same gap, has (+3/+2) at 0.27 eV; (+2/+1) at 0.80 eV; (+1/0) at 1.67 eV; (0/−1) at 2.03 eV; (−1/−2) at 2.75 eV. Not all of that study's levels are settled.", "At a charge of +3, it has 3 N at 1.35 to 1.41 Å, where Zn had 4 N at 2.04 Å, and lies 0.7 Å off the site, and one N atom has moved 0.7 Å towards the defect's site. At a charge of +2, with one unpaired electron and 60% of the atoms' spin on one N, it has 2 N at 1.32 to 1.37 Å, where Zn had 4 N at 2.04 Å, and lies 0.6 Å off the site. At a charge of +1, it has 2 N at 1.36 Å, where Zn had 4 N at 2.04 Å, and lies 0.5 Å off the site. At a charge of 0, with one unpaired electron and 71% of the atoms' spin on one N, it has 2 N at 1.48 Å, where Zn had 4 N at 2.04 Å, and lies 0.5 Å off the site. At a charge of −1, it has 1 N at 1.25 Å, where Zn had 4 N at 2.04 Å, and lies 1.8 Å off the site.", "At a charge of +3, HSE06 leaves a force of 1.8 eV/Å, net of any in the perfect cell, on an atom, so that state might gain up to some tenths of an eV by relaxing.", "HSE06 often makes so wide a gap too narrow, by a few tenths of an eV or, in the widest, by over 2 eV, so levels may lie further from one edge or both than is given, and one just inside the true gap may be missed."]}, "run_times": {"this_property": ["Our DFT code, r²SCAN single point (16 atoms, 54 k-points): 8 s on 4 vCPUs (AMD EPYC).", "Our DFT code, HSE06 single point (16 atoms, 54 k-points): 57 s on 16 vCPUs (Intel Xeon).", "Our DFT code, r²SCAN single point with band energies (16 atoms, 108 k-points, bands at 4 k-points): 30 s on 4 vCPUs (Intel Xeon).", "Our DFT code, r²SCAN DFPT Γ-point phonons, permittivity and Born charges with their ground state (16 atoms, 96 k-points, 800-point k-mesh for the field's response in a reduced basis): 14 min on 16 vCPUs (AMD EPYC).", "pydefect, finite-size charge corrections, 32 runs: 2 to 3 s each on 4 vCPUs, summing to 71 s.", "Its runs, timed or not, include those on the perfect crystal, and the semilocal search for the defect's structures."]}}